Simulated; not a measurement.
{"formula": "LaY3Co2", "space_group": "C2/m", "property": "magnetic moments under pressure", "method": {"name": "r²SCAN, from cells of slightly less and more volume with the shape and atoms relaxed, at 0 K", "program": "dft", "known_error": "In our tests of r²SCAN on three strongly magnetic metals, the net moment's fall with pressure was within 12% of the measured one in two of them, but three times too small in YFe₂, and in 29 crystals whose d ln m/d ln V was 1 or more, another meta-GGA found no magnetic order in half, and typically differed by a factor of two in the rest."}, "notes": ["The remaining notes are on the crystal's structure and ground state.", "r²SCAN puts the magnetic metals Cr, Fe and Co too low in energy beside many of their compounds, so one that has been made can seem unstable, most of all where that element is among its competing phases.", "r²SCAN can give a metal moments that are too large, or that the real one lacks, and can choose the wrong order."], "caution": "Some of these results are doubtful; see the notes after them.", "structure": {"cell": {"a": 17.115, "b": 3.727, "c": 12.297, "beta": 125.81}, "sites": [["La", "4i", 0.1588, 0, 0.2541], ["Y", "4i", 0.1535, 0, 0.7494], ["Y", "4i", 0.4134, 0, 0.0587], ["Y", "4i", 0.4175, 0, 0.5504], ["Co", "4i", 0.2349, 0, 0.0413], ["Co", "4i", 0.238, 0, 0.547]], "relaxed_in": "r²SCAN", "starting_structure": "a calculated one from the Alexandria database"}, "values": {"log_moment_slope_with_log_volume": 1.71, "hydrostatic_bulk_modulus_GPa": 39.9}, "ground_state": {"method": "r²SCAN", "program": "dft", "energy_above_hull_meV_per_atom": 62, "magnetic_order": "ferrimagnetic"}, "notes_on_the_results": {"notes": ["With 2% less and more volume (steps of 0.02 in ln V), and the shape and atoms relaxed, in the same magnetic order, the pressure changes by +0.83 and −0.77 GPa, which is a bulk modulus of 39.9 GPa. Each 1% of volume changes a by 0.38%, b by 0.29% and c by 0.43%, and the angles too.", "The integral of the spin density's size, which is 0.77 μB per atom, changes by −3.69% when squeezed and by +3.16% when stretched, so d ln m/d ln V is 1.71. The net moment changes by +0.024 and −0.018 μB per formula unit.", "Its elastic constants didn't settle whether the structure is mechanically stable, and these results are for it with its symmetry kept."]}, "run_times": {"this_property": ["r²SCAN relaxation in a fixed cell, 7 runs (12 atoms, 300 k-points, spin-polarised): from 90 s (3 steps) to 5.6 min (5 steps) on 16 vCPUs, summing to 21 min."]}}